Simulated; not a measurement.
{"material": "amorphous Al₄₈La₃₄Hf₁₈ oxynitride with 48% N", "family": "amorphous high-κ oxides", "design": {"base": "Al", "second": "Hf", "second_percent": 18, "third": "La", "third_percent": 34, "fourth": null, "fourth_percent": 0, "nitrogen": 48}, "nominal_atomic_percent": {"Al": 21.03, "Hf": 7.89, "La": 14.9, "N": 26.97, "O": 29.22}, "method": "One cell of this glass, which learned potentials quenched from the melt and DFT then relaxed. One cell's values scatter about the glass's. Springs kept the hot anions from pairing. So fast a quench leaves more disorder than a real glass has, and the composition may really crystallise or unmix. VASP then calculated the cells in r²SCAN+rVV10 at one k-point, without spin. A cell counts as relaxed if no force is over 0.15 eV/Å. A learned potential proposes how the ions follow a strain or a field, and directions in which it slides are pinned. That can leave one cell's modulus a fifth too high. The moduli are Voigt's averages, an upper bound. Neighbours are counted within 1.32 times the cation's usual distance to its three nearest anions, and their means are over the cations. The mean bond length averages each kind of bond's median. The formation energy is from the elements' crystals and molecules, whose runs had their own cutoff and k-meshes, with no correction. The electrons' responses are plain r²SCAN's. The spectrum is of independent electrons on a finer mesh, with the empty bands raised by HSE06's shift. Tauc's line is fitted where α is 30,000 to 200,000 per cm, and no gap is given where it ends well below the cells' lowest transitions. The index is at 633 nm, from ε∞ in a finite field, with that spectrum's dispersion.", "check_against_measurements": {"summary": "Against measurements on dense films and bulk glasses of oxides and oxynitrides, this method's mean error, and its root-mean-square error in a change, were: density 1% low and 5% (45 cases); Young's modulus 18% low and 21% (29 cases); index 1% high and 3% (34 cases); dielectric constant κ 3% low and 37% (76 cases); Tauc gap 13% low and 23% (31 cases, and 1 with no value). Over amorphous materials of all sorts, they were 1% high and 2% for 50 bond lengths, and 1% high and 13% for 53 coordination numbers. No formation energy or thermal conductivity was compared.", "properties": {"density": {"bar": "met", "least_change_taken_as_resolved": "12%"}, "Young's modulus": {"bar": "missed, with an error in a change of 21% (23% among films), against a bar of 11% and 64% for predicting no change", "least_change_taken_as_resolved": "26%"}, "refractive index": {"bar": "missed, with an error in a change of 4.1% among films, against a bar of 3.5% and 19% for predicting no change", "least_change_taken_as_resolved": "7%"}, "dielectric constant κ": {"bar": "missed, with an error in a change of 37% (45% among films), against a bar of 15% and 90% for predicting no change", "least_change_taken_as_resolved": "57%"}, "Tauc gap": {"bar": "missed, with an error in a change of 23%, against a bar of 9% and 39% for predicting no change", "least_change_taken_as_resolved": "26%"}, "mean bond length": {"bar": "missed, with an error in a change of 2.7% among films, against a bar of 2% and 22% for predicting no change", "least_change_taken_as_resolved": "4%"}, "mean coordination number": {"bar": "missed, with an error in a change of 13% (15% among films), against a bar of 10% and 69% for predicting no change", "least_change_taken_as_resolved": "17%"}}}, "known_limit": "In the comparison with measurements, five of nine films with much La or Zr had a calculated κ of 1.6 to 1.8 times the measured one, though two of LaLuO₃ had a third too little. So a rise in κ that comes from adding either may not be real.", "atoms_in_the_cell": {"Al": 20, "Hf": 8, "La": 15, "N": 27, "O": 28}, "density_g_per_cm3": 5.705, "youngs_modulus_gpa": 111.417, "mean_coordination": 4.977, "mean_bond_length_angstrom": 2.192, "formation_energy_ev_per_atom": -2.46, "bulk_modulus_gpa": 109.265, "shear_modulus_gpa": 41.885, "failures": [], "structure_from_the_learned_potential": {"cubic_cell_side_angstrom": 11.246, "positions_angstrom": {"Al": [[7.827, 4.904, 8.401], [0.535, 9.491, 9.696], [2.877, 10.067, 10.561], [4.045, 8.832, 2.301], [5.601, 2.86, 7.91], [6.116, 5.165, 6.002], [0.874, 10.023, 5.098], [1.704, 3.884, 0.156], [1.456, 6.235, 2.241], [3.064, 3.842, 2.843], [9.703, 3.468, 0.146], [9.45, 7.447, 1.64], [7.7, 5.656, 0.041], [2.828, 1.668, 9.387], [8.741, 4.048, 5.705], [9.939, 9.921, 7.17], [0.468, 0.523, 7.463], [10.097, 1.332, 5.603], [5.55, 10.869, 11.227], [3.842, 10.007, 5.525]], "Hf": [[8.295, 1.956, 8.381], [2.452, 1.949, 5.954], [2.0, 8.085, 7.781], [5.073, 11.17, 7.944], [4.904, 3.375, 11.054], [9.694, 10.089, 3.727], [7.244, 8.635, 2.196], [5.584, 7.625, 7.465]], "La": [[0.66, 9.161, 1.451], [4.248, 0.899, 2.484], [4.511, 6.975, 11.069], [7.982, 1.257, 1.388], [3.133, 4.772, 8.225], [6.748, 0.206, 5.156], [11.192, 1.436, 10.379], [7.965, 8.983, 9.971], [8.485, 7.496, 5.584], [10.961, 6.373, 10.134], [0.449, 1.671, 3.048], [0.028, 4.411, 7.117], [10.234, 5.082, 3.216], [6.189, 5.47, 2.832], [3.039, 6.615, 4.991]], "N": [[7.948, 7.407, 0.531], [5.438, 7.685, 2.072], [0.904, 6.391, 7.972], [11.135, 6.774, 1.386], [2.29, 9.029, 5.77], [5.964, 5.061, 0.248], [4.005, 10.056, 0.769], [2.159, 8.508, 9.849], [8.848, 2.045, 10.341], [1.49, 1.868, 8.128], [3.936, 0.578, 6.105], [9.522, 9.29, 1.903], [3.708, 6.941, 7.534], [10.371, 9.304, 5.477], [7.081, 6.105, 7.259], [10.266, 2.144, 1.408], [0.709, 0.802, 5.609], [0.375, 10.019, 8.005], [0.055, 3.988, 10.495], [5.358, 9.569, 6.683], [4.256, 2.708, 9.108], [8.912, 3.671, 7.468], [8.502, 6.853, 3.182], [0.521, 10.526, 3.303], [9.723, 0.676, 7.31], [1.598, 4.391, 1.921], [6.513, 1.313, 7.427]], "O": [[8.586, 8.958, 7.691], [10.402, 8.727, 10.377], [4.211, 9.929, 3.73], [4.237, 3.148, 1.712], [4.003, 5.076, 3.597], [3.181, 4.772, 10.716], [9.751, 5.509, 5.548], [9.123, 0.721, 4.229], [1.18, 10.705, 10.888], [2.611, 7.677, 2.174], [6.962, 10.275, 0.915], [6.122, 10.587, 9.607], [3.468, 11.232, 9.363], [7.638, 9.525, 4.083], [6.768, 3.604, 9.012], [2.684, 2.354, 3.848], [10.086, 3.013, 4.996], [5.514, 6.64, 5.225], [8.683, 4.555, 1.097], [1.011, 6.143, 3.958], [5.876, 7.798, 9.435], [2.224, 2.169, 11.022], [5.01, 4.018, 6.727], [5.622, 1.383, 0.353], [7.219, 4.293, 4.879], [2.156, 3.975, 6.208], [8.659, 5.592, 9.776], [6.318, 1.173, 3.191]]}}, "structure_relaxed_by_dft": {"cubic_cell_side_angstrom": 11.239, "positions_angstrom": {"Al": [[7.971, 4.918, 8.301], [0.552, 9.371, 9.665], [2.837, 10.07, 10.558], [3.941, 8.897, 2.243], [5.685, 2.879, 7.942], [6.18, 5.096, 5.953], [0.836, 10.0, 5.066], [1.691, 3.893, 0.328], [1.351, 6.252, 2.446], [3.04, 3.858, 3.046], [9.595, 3.352, 0.225], [9.324, 7.476, 1.601], [7.577, 5.711, 11.137], [2.951, 1.63, 9.439], [8.841, 3.998, 5.69], [9.882, 9.806, 7.15], [0.517, 0.317, 7.468], [10.162, 1.371, 5.735], [5.451, 10.88, 11.18], [3.854, 10.089, 5.571]], "Hf": [[8.387, 2.01, 8.389], [2.452, 1.848, 6.059], [2.077, 8.083, 7.721], [5.171, 11.16, 7.97], [4.751, 3.394, 11.113], [9.629, 10.101, 3.735], [7.079, 8.571, 2.208], [5.677, 7.639, 7.548]], "La": [[0.544, 9.145, 1.421], [4.21, 0.939, 2.505], [4.39, 6.991, 11.078], [7.914, 1.114, 1.395], [3.165, 4.79, 8.178], [6.766, 0.298, 5.168], [0.063, 1.553, 10.151], [8.019, 9.005, 10.021], [8.272, 7.495, 5.406], [10.968, 6.187, 10.041], [0.373, 1.699, 3.126], [0.388, 5.192, 6.082], [9.914, 4.861, 2.872], [6.146, 5.337, 2.775], [3.54, 7.081, 4.693]], "N": [[7.817, 7.432, 0.476], [5.252, 7.616, 2.154], [0.999, 6.394, 7.979], [11.008, 6.716, 1.569], [2.299, 9.115, 5.797], [5.849, 5.067, 0.138], [3.926, 10.07, 0.785], [2.247, 8.503, 9.795], [8.936, 1.939, 10.377], [1.616, 1.566, 8.194], [4.055, 0.619, 6.124], [9.407, 9.325, 1.864], [3.803, 6.946, 7.347], [10.318, 9.225, 5.431], [7.098, 6.09, 7.22], [9.925, 2.371, 1.787], [0.728, 0.699, 5.64], [0.338, 9.806, 7.957], [0.015, 3.902, 10.766], [5.375, 9.552, 6.676], [4.318, 2.735, 9.12], [9.132, 3.709, 7.449], [8.243, 6.85, 3.044], [0.443, 10.532, 3.276], [9.8, 0.628, 7.415], [1.566, 4.411, 2.108], [6.607, 1.316, 7.454]], "O": [[8.471, 8.933, 7.678], [10.468, 8.552, 10.408], [4.138, 9.882, 3.751], [4.21, 3.241, 1.838], [4.054, 5.021, 3.819], [3.063, 4.806, 10.766], [9.552, 5.547, 5.185], [9.12, 0.706, 4.427], [1.123, 10.681, 10.806], [2.489, 7.725, 2.199], [6.786, 10.215, 0.948], [6.223, 10.619, 9.624], [3.649, 11.222, 9.489], [7.559, 9.557, 4.033], [6.952, 3.596, 8.932], [2.653, 2.316, 3.927], [10.227, 3.013, 4.983], [5.834, 6.588, 5.027], [8.507, 4.576, 0.941], [1.293, 6.225, 4.226], [5.829, 7.825, 9.488], [2.335, 2.211, 11.072], [5.074, 4.01, 6.752], [5.501, 1.394, 0.38], [7.268, 4.109, 4.888], [2.199, 3.811, 6.347], [8.651, 5.72, 9.701], [6.295, 1.204, 3.171]]}}, "run_times": ["melt and quench on the learned potential PET-MAD-S 1.6 (with VASP's single points, to correct its pressure), 6 runs (96 to 98 atoms): 6,146 to 6,464 s each on 4 vCPUs (AMD EPYC).", "r²SCAN+rVV10 relaxation in VASP, 6 runs (96 to 98 atoms): 490 to 7,045 s each on 16 vCPUs (AMD EPYC, Intel Xeon).", "r²SCAN response to a field in VASP, 4 runs (96 to 98 atoms): 1,227 to 2,451 s each on 16 vCPUs (AMD EPYC, Intel Xeon).", "r²SCAN+rVV10 force constants in VASP, 4 runs (96 to 98 atoms): 745 to 885 s each on 16 vCPUs (AMD EPYC, Intel Xeon).", "r²SCAN+rVV10 elastic constants in VASP, 6 runs (96 to 98 atoms): 841 to 1,847 s each on 16 vCPUs (AMD EPYC, Intel Xeon).", "HSE06 levels in VASP, 4 runs (96 to 98 atoms): 215 to 323 s each on 16 vCPUs (AMD EPYC, Intel Xeon).", "r²SCAN optical spectrum in VASP, 4 runs (96 to 98 atoms): 524 to 1,201 s each on 16 vCPUs (AMD EPYC, Intel Xeon)."]}